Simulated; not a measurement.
{"property": "local vibrational modes of a defect", "host": "bulk hexagonal BN", "formula": "BN", "defect": "C on a site of B paired with a vacancy of B", "symbol": "C_B–v_B", "charge": "-1", "space_group_of_the_host": "P6_3/mmc", "series": ["Local modes of C on a site of B paired with another defect, in bulk hexagonal BN", "Local modes of C_B–v_B in bulk hexagonal BN, by charge", "Local modes of C_B–v_B(-1) across hosts"], "method": "Every value is calculated by DFT, and not measured, in the plane-wave PAW program VASP 6.6.1, and is in the meta-GGA r²SCAN unless it's under another method's name. The cell has 96 sites, on the measured lattice (Wyckoff, Crystal Structures, volume 1, 1963), with one mean-value k-point, a cutoff of 500 eV and the PAW files B_GW, C_GW_new and N_GW_new. Its charge has a uniform background, and its forces no correction for that. Each run began with a rough one in PBEsol, from neutral atoms, whose mismatch in charge can set off a BRMIX warning there. The form and spin that it starts from were the lowest at this charge in HSE06, in a search of many sites, shapes and spins in our DFT code, on an earlier build, in which this charge is stable for some Fermi levels. That leaves out states whose carrier spreads into the host's bands. Such a search misses a lower form in about 4% of cases. r²SCAN relaxed that start, and moved the light atom (C#1) by ±0.02 Å along three axes. The other force constants began as the perfect supercell's in r²SCAN, with guessed springs for new bonds. Those that a local mode needs were then calculated, by further moves along it, until at least 95% of it lay along calculated moves. That analysis is by our own code. To compare methods, the screened hybrid HSE06 and the GGAs PBEsol and RPBE were each set to relax the defect in that cell, and to move it there along the highest of those modes, up to three (only the highest of a degenerate set), allowing for a small change in their shape. All keep that one lattice. Each method's own would change its values. There is no dispersion term, spin–orbit coupling, temperature or zero-point expansion of the lattice.", "lab_check": "For modes of heavier atoms, r²SCAN passed a check against 45 measured lines in semiconductors, with none in an oxide. It found no mode for one. Its harmonic values of the rest were 2.0% off on average and 9% at worst, and its changes between defects in one host were 8% off, with the right sign in 269 of the 270 that were over 3%. HSE06 was about 2% off, and PBEsol and RPBE 3 to 4% too low. Over both H and heavier atoms, 45 isotope shifts were 4.6% off. Most of the measured lines were read in abstracts, reviews and tables, and no mode in a gap of the host's bands was among them.", "known_error": "In 95 defects in oxides, nitrides and other crystals with wide gaps, a cell of about twice this size changed local modes by 0.5% on average and 2.6% at most, but for one that relaxed otherwise. A 2×2×2 k-mesh changed those of about 120 defects by 0.2% on average and 3% at most. Harder PAW files at 950 eV changed 115 defects' modes by 0.5% on average and 7% at most. Moving every atom changed three defects' by at most 0.2%. A mode near a band's edge can count as local in one cell and not in another, and one can be missed if it's weakly localised, above all in a gap, or if it lies mostly on a displaced neighbour. Under 1,000 cm⁻¹ HSE06's values, which come from its forces, are now and then rough. ", "definitions": "A local mode here lies outside the perfect crystal's phonon bands (over 1% above their top, or in a gap and 2.5% clear of them), and has at least 30% of its kinetic energy on the light atoms and their neighbours. The defect's other atoms may have modes of their own, which are given apart, and only where they were calculated and lie over 2% above the bands. The point group is that of the atoms within about 3 Å of the defect, to 0.05 Å. Modes that it makes degenerate are given as one, at their mean, since the cell's shape and its k-points can split them, and can lower the point group too. Wavenumbers are harmonic unless they're called anharmonic, and are for each element's commonest isotope. Whether a mode shows in infrared absorption or Raman scattering isn't calculated. A light atom's force constants and own wavenumbers are with every other atom held, along its three principal axes, and aren't lines of a spectrum. Its quartiles are those of the wavenumbers among which its kinetic energy along that axis is shared once all atoms move. Inside the host's bands these are rough, since they rest mostly on the perfect crystal's force constants, and are no sharp lines. A small v is a vacancy.", "structure_in_r²SCAN": {"shape": "One C lies on a 3-fold site of B, with 3 N at 1.27 to 1.42 Å. A 3-fold site of B is empty, 2.51 Å from the C.", "point_group": "Cs", "atoms_Å": {"C#1": "0.000 0.000 0.000", "N#2": "1.109 -0.622 -0.001", "N#3": "-0.070 1.412 0.001", "N#4": "-1.229 -0.715 0.000", "N#5": "2.466 -3.015 0.000", "N#6": "-0.058 -3.006 0.000"}, "largest_force_left_eV/Å": 0.004}, "electrons_in_r²SCAN": {"net_spin_μB": 1, "moments_in_the_atoms'_spheres_μB": {"N#5": 0.38, "N#6": 0.39}, "least_gap_within_one_spin_at_the_k_point_eV": 1.31, "energies_of_other_net_spins_above_it_unrelaxed_eV": {"3 μB": 2.86}}, "top_of_the_host's_phonon_bands_in_r²SCAN": "1541 cm⁻¹, from the force constants of a perfect cell of 168 sites. Those lack the long-range field of the longest longitudinal optical waves, which may lie higher, or in a gap. Without that field a gap among the optical bands can also close, and a mode in it then isn't listed.", "local_modes": [{"r²SCAN_wavenumber_cm⁻¹": 1662, "degeneracy": 1, "lies": "8% above the host's phonon bands", "motion": "It mainly stretches N#2–C#1.", "shares_of_its_kinetic_energy": {"C#1": 0.49, "N#2": 0.37}, "moves_for_a_longest_of_1": {"C#1": "-0.90 0.43 0.00", "N#2": "0.77 -0.25 0.00", "N#3": "0.16 0.01 0.00", "N#4": "0.04 -0.09 0.00", "N#5": "0.02 0.07 0.00", "N#6": "0.06 -0.08 0.00"}, "changes_of_bonds_with_those_moves": {"C#1–N#2": 1.79, "C#1–N#3": -0.48, "C#1–N#4": -0.54}, "direction_of_C#1's_move": "90° from the c axis", "isotopes_in_r²SCAN": [{"change": "¹³C in place of ¹²C at C#1", "wavenumber_cm⁻¹": 1632, "shift_cm⁻¹": -30.3}, {"change": "¹⁵N in place of ¹⁴N at N#2", "wavenumber_cm⁻¹": 1642, "shift_cm⁻¹": -19.9}], "by_method_cm⁻¹": {"r²SCAN": 1662, "HSE06": 1691, "PBEsol": 1645, "RPBE": 1641}, "methods'_range_as_%_of_their_mean": 3.0}], "light_atoms_in_r²SCAN": [{"atom": "C#1", "neighbours_Å": {"N#2": 1.272, "N#3": 1.414, "N#4": 1.422}, "principal_axes": [{"axis": "-0.91 0.41 0.00", "force_constant_eV/Å²": 77.9, "own_wavenumber_cm⁻¹": 1329, "quartiles_cm⁻¹": [650, 1490, 1660]}, {"axis": "0.41 0.91 0.00", "force_constant_eV/Å²": 47.9, "own_wavenumber_cm⁻¹": 1042, "quartiles_cm⁻¹": [670, 1160, 1180]}, {"axis": "0.00 0.00 1.00", "force_constant_eV/Å²": 20.5, "own_wavenumber_cm⁻¹": 682, "quartiles_cm⁻¹": [670, 760, 800]}]}], "bonds_by_method_Å": {"C#1–N#2": {"r²SCAN": 1.272, "HSE06": 1.269, "PBEsol": 1.278, "RPBE": 1.279}}, "host_crystal": {"primitive_cell_Å": ["2.5040 0.0000 0.0000", "-1.2520 2.1685 0.0000", "0.0000 0.0000 6.6610"], "supercell_matrices": {"96 sites": [[3, 0, 1], [-3, 0, 1], [-2, -4, -1]]}}, "run_times": ["r²SCAN relaxation, force constants and local modes, in VASP, in the small cell (95 atoms): 1,154 s on 16 vCPUs (AMD EPYC).", "HSE06 relaxation and displacements, in VASP, in the small cell (95 atoms): 1,177 s on 32 vCPUs (AMD EPYC).", "PBEsol relaxation and displacements, in VASP, in the small cell (95 atoms): 413 s on 16 vCPUs (AMD EPYC).", "RPBE relaxation and displacements, in VASP, in the small cell (95 atoms): 547 s on 16 vCPUs (AMD EPYC).", "r²SCAN single point at another spin, in VASP, in the small cell (95 atoms): 108 s on 16 vCPUs (AMD EPYC)."]}